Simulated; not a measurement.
{"formula": "Rb2PtAuO4", "space_group": "Amm2", "property": "Mössbauer parameters", "of": {"nucleus": "197Au"}, "method": {"name": "r²SCAN", "program": "dft", "known_error": "Those of linear gold(I) were 11 to 38% too small, and those of square-planar gold(III) up to 1.9 mm/s off, most of all where the measured one is near zero. These runs use the DFT code's usual PAW data, as the ground state did."}, "notes": ["The hyperfine field rests on the calculated magnetic order, leaves out its orbital and dipolar parts, which can be as large, and isn't given as a value. It has hardly been tested at this nucleus, and may be several times off.", "Spin–orbit coupling is left out, which can move the gradients at and beside Pt and Au. In our tests it moved some heavy elements' by next to nothing, and Bi's in Bi₂Se₃ by over half.", "The gradients are those of the magnetic state, whose order, uneven filling of the orbitals or slight distortion can give a site a gradient or an asymmetry that the structure's symmetry forbids.", "Where the asymmetry is near 1, the signs and Vzz's axis say little.", "A range runs over a site's atoms, which the magnetic state makes differ.", "The line was fitted to shifts from −1.47 to +2.45 mm/s, so one outside that range may be further off.", "The remaining notes are on the crystal's structure and ground state.", "The magnetic orders were compared without spin–orbit coupling, which is strong on Pt, and can change which is lowest.", "r²SCAN can choose the wrong magnetic order, or give one to a crystal that really has none."], "caution": "The crystal's structure or ground state is in some doubt; see the notes after the results.", "values": {"sites": {"Au": {"isomer_shift_mm_per_s": null, "quadrupole_splitting_mm_per_s": 2.27, "Vzz_1e21_V_per_m2": 18.8, "asymmetry": {"from": 0.89, "to": 0.98}, "contact_hyperfine_field_T": null}}}, "structure": {"cell": {"a": 6.051, "b": 4.756, "c": 12.113}, "sites": [["Rb", "2a", 0, 0, 0], ["Rb", "2b", 0.5, 0, 0.3953], ["Pt", "2a", 0, 0, 0.7002], ["Au", "2b", 0.5, 0, 0.6951], ["O", "4c", 0.2447, 0, 0.5906], ["O", "4c", 0.2543, 0, 0.8046]], "relaxed_in": "r²SCAN", "starting_structure": "a calculated one from the Open Quantum Materials Database"}, "ground_state": {"method": "r²SCAN", "program": "dft", "energy_above_hull_meV_per_atom": 59, "magnetic_order": "antiferromagnetic", "kind_of_order_is_decided_in_this_method": false}, "notes_on_the_results": {"notes": ["The parameters are for atoms at rest. Velocities are for the γ ray of 77.3 keV. The splitting has the sign of eQVzz, for the ground level's tabulated quadrupole moment Q of +547 mb (Stone, IAEA, INDC(NDS)-0833, 2021).", "At Au the isomer shift comes out as +2.78 to +2.86 mm/s.", "At Au the asymmetry is so near 1 that the quadrupole splitting and Vzz have no sign.", "At Au the calculation gives a contact hyperfine field of size 0.0 to 13.4 T.", "By Löwdin's projections in the DFT code, Au's d orbitals hold 8.97 electrons, and dxy + dx²−y² − (dxz + dyz)/2 − dz² is +0.39, with z along the axis of Vzz. These counts move charge from anions to cations, so they compare only between sites with like neighbours, and to about 0.03 electron. A positive imbalance makes Vzz more positive, but uneven p orbitals, which aren't counted, often outweigh it.", "The isomer shift is against a source in Pt, from the density at the nucleus by a straight line that is fitted to the measured shifts of 12 sites. It misses those by nearly a fifth of their range, so the shift isn't given as a value.", "The remaining notes are on the crystal's structure and ground state.", "The magnetic order is undecided, since the lowest states are too close to rank with confidence.", "The pattern of the opposed spins is in doubt, since the order that was lowest in rougher runs seems to lack a change of structure by which the ground state gained. The gap depends on the order: in r²SCAN and on the same k-points, another state, with a net moment of 1.0 μB per formula unit, has a gap that is 0.11 eV narrower.", "In its magnetic order, a distortion shifts atoms by up to 0.07 Å, which is averaged out in the structure that is given.", "The ground state's band edges weren't searched for again with spin–orbit coupling, so its gap with that may be too wide.", "Without a U, the gap in r²SCAN of a compound with moments on an open d shell can be several times too narrow."]}, "run_times": {"this_property": ["r²SCAN single point with electric field gradients (32 atoms, 54 k-points, spin-polarised): 11 min on 4 vCPUs (Intel Xeon).", "r²SCAN single point (32 atoms, 54 k-points, spin-polarised): 75 s on 16 vCPUs (Intel Xeon).", "Together these used 63 vCPU-minutes."]}}